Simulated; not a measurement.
{"material": "amorphous Sn₅₀Ga₄₀Mg₁₀ oxide", "family": "amorphous oxide semiconductors", "design": {"base": "Sn", "second": "Mg", "second_percent": 10, "third": "Ga", "third_percent": 40, "fourth": null, "fourth_percent": 0}, "nominal_atomic_percent": {"Ga": 14.81, "Mg": 3.7, "O": 62.96, "Sn": 18.52}, "method": "One cell of this glass, which learned potentials quenched from the melt and DFT then relaxed. One cell's values scatter about the glass's. Springs kept the hot anions from pairing. So fast a quench leaves more disorder than a real glass has, and the composition may really crystallise or unmix. VASP then calculated the cells in r²SCAN+rVV10 at one k-point, without spin. A cell counts as relaxed if no force is over 0.15 eV/Å. A learned potential proposes how the ions follow a strain or a field, and directions in which it slides are pinned. That can leave one cell's modulus a fifth too high. The moduli are Voigt's averages, an upper bound. Neighbours are counted within 1.32 times the cation's usual distance to its three nearest anions, and their means are over the cations. The mean bond length averages each kind of bond's median. The formation energy is from the elements' crystals and molecules, whose runs had their own cutoff and k-meshes, with no correction. The electrons' responses are plain r²SCAN's. ε∞ is from our DFT code, by perturbation theory on a 3×3×3 mesh, with the cells as VASP had relaxed them. The ions' part of κ is VASP's, with Born charges from a finite field at one k-point. The spectrum is VASP's, of independent electrons on a 3×3×3 mesh, with the empty bands raised by HSE06's shift. Tauc's line is fitted where α is 30,000 to 200,000 per cm, and no gap is given where it ends well below the cells' lowest transitions. The index is at 633 nm, from our DFT code's ε∞, with that spectrum's dispersion.", "check_against_measurements": {"summary": "Against measurements on dense films and bulk glasses of oxides and oxynitrides, this method's mean error, and its root-mean-square error in a change, were: density 1% low and 5% (45 cases); Young's modulus 18% low and 21% (29 cases); index 1% high and 3% (34 cases); dielectric constant κ 3% low and 37% (76 cases); Tauc gap 13% low and 23% (31 cases, and 1 with no value). Over amorphous materials of all sorts, they were 1% high and 2% for 50 bond lengths, and 1% high and 13% for 53 coordination numbers. No formation energy or thermal conductivity was compared. Those cases had ε∞ from VASP's finite field at one k-point, so the index and κ with our DFT code's ε∞ haven't been compared with measurements.", "properties": {"density": {"bar": "met", "least_change_taken_as_resolved": "12%"}, "Young's modulus": {"bar": "missed, with an error in a change of 21% (23% among films), against a bar of 11% and 64% for predicting no change", "least_change_taken_as_resolved": "26%"}, "refractive index": {"bar": "missed, with an error in a change of 4.1% among films, against a bar of 3.5% and 19% for predicting no change", "least_change_taken_as_resolved": "7%"}, "dielectric constant κ": {"bar": "missed, with an error in a change of 37% (45% among films), against a bar of 15% and 90% for predicting no change", "least_change_taken_as_resolved": "57%"}, "mean bond length": {"bar": "missed, with an error in a change of 2.7% among films, against a bar of 2% and 22% for predicting no change", "least_change_taken_as_resolved": "4%"}, "mean coordination number": {"bar": "missed, with an error in a change of 13% (15% among films), against a bar of 10% and 69% for predicting no change", "least_change_taken_as_resolved": "17%"}}}, "atoms_in_the_cell": {"Ga": 14, "Mg": 4, "O": 61, "Sn": 18}, "density_g_per_cm3": 5.968, "youngs_modulus_gpa": 126.069, "mean_coordination": 5.472, "mean_bond_length_angstrom": 2.013, "formation_energy_ev_per_atom": -1.954, "static_dielectric_constant": 13.508, "refractive_index": 2.033, "bulk_modulus_gpa": 110.09, "shear_modulus_gpa": 48.149, "electronic_dielectric_constant": 3.976, "hse06_gap_between_levels_at_gamma_ev": 2.832, "failures": [], "structure_from_the_learned_potential": {"cubic_cell_side_angstrom": 10.537, "positions_angstrom": {"Ga": [[6.415, 0.301, 7.776], [9.175, 9.093, 9.8], [2.198, 5.449, 1.883], [7.217, 8.787, 1.875], [2.922, 0.062, 2.657], [5.086, 4.889, 9.6], [9.741, 8.382, 4.456], [1.454, 2.635, 2.964], [7.418, 4.797, 7.737], [4.718, 8.71, 6.109], [9.063, 0.457, 3.336], [10.517, 4.098, 7.157], [4.032, 1.11, 5.438], [0.302, 0.703, 0.548]], "Mg": [[2.295, 5.833, 8.885], [9.877, 7.218, 1.678], [10.199, 4.556, 3.97], [4.056, 3.172, 7.395]], "O": [[0.355, 3.881, 2.067], [8.138, 4.006, 4.442], [2.231, 4.632, 0.154], [8.027, 6.422, 8.361], [2.717, 1.87, 6.662], [9.569, 0.392, 9.624], [5.394, 8.659, 1.056], [6.027, 4.094, 6.696], [5.39, 1.578, 6.738], [2.558, 0.953, 4.277], [1.148, 2.252, 10.35], [1.432, 0.999, 2.04], [7.925, 1.151, 6.739], [8.24, 7.908, 0.563], [6.397, 9.468, 6.286], [0.585, 4.794, 8.707], [3.124, 7.551, 9.728], [4.696, 9.934, 3.587], [9.374, 1.343, 1.73], [6.998, 6.455, 5.757], [0.5, 2.739, 4.512], [1.496, 5.569, 3.566], [3.082, 3.477, 2.377], [1.123, 10.295, 7.234], [9.079, 2.982, 10.043], [8.783, 9.143, 3.041], [3.306, 4.791, 5.782], [9.227, 8.312, 6.29], [2.745, 8.843, 2.101], [0.079, 8.162, 9.036], [3.944, 4.923, 8.266], [7.103, 1.456, 9.219], [7.024, 0.075, 1.46], [4.083, 1.089, 1.549], [6.479, 7.682, 3.221], [5.148, 2.213, 4.297], [3.556, 10.026, 6.391], [0.941, 8.035, 5.071], [9.293, 6.59, 3.549], [5.225, 7.399, 7.437], [3.68, 2.058, 9.078], [0.17, 2.222, 7.291], [7.463, 1.081, 4.024], [2.131, 10.299, 9.971], [5.586, 5.001, 4.097], [5.763, 6.551, 10.064], [10.494, 9.324, 0.851], [1.16, 6.846, 1.154], [6.512, 2.666, 1.912], [4.847, 10.041, 8.731], [10.244, 10.49, 4.662], [8.692, 3.657, 7.261], [0.167, 5.245, 5.814], [6.92, 5.354, 1.808], [4.726, 3.775, 0.419], [4.104, 7.408, 4.881], [6.869, 4.345, 9.464], [9.475, 5.599, 0.514], [2.036, 7.006, 7.222], [7.527, 9.178, 8.736], [3.991, 6.088, 2.095]], "Sn": [[3.094, 2.56, 0.391], [0.197, 4.085, 0.043], [7.662, 5.97, 10.486], [1.898, 6.184, 5.357], [5.764, 0.971, 2.785], [5.136, 4.314, 2.287], [0.583, 8.375, 7.115], [8.973, 1.839, 8.297], [1.715, 8.505, 0.255], [2.933, 0.382, 8.224], [7.762, 1.815, 0.563], [0.966, 1.173, 5.686], [7.43, 7.934, 7.13], [4.483, 7.941, 2.785], [6.981, 2.525, 5.429], [4.967, 8.299, 9.651], [7.426, 5.853, 3.785], [5.009, 5.75, 5.973]]}}, "structure_relaxed_by_dft": {"cubic_cell_side_angstrom": 10.521, "positions_angstrom": {"Ga": [[6.409, 0.292, 7.764], [9.151, 9.068, 9.797], [2.196, 5.425, 1.877], [7.206, 8.775, 1.882], [2.916, 0.046, 2.656], [5.08, 4.877, 9.592], [9.724, 8.382, 4.456], [1.463, 2.618, 2.977], [7.409, 4.799, 7.719], [4.703, 8.699, 6.078], [9.059, 0.469, 3.321], [10.51, 4.103, 7.136], [4.027, 1.108, 5.42], [0.31, 0.693, 0.528]], "Mg": [[2.302, 5.832, 8.869], [9.872, 7.208, 1.681], [10.193, 4.566, 3.958], [4.051, 3.162, 7.385]], "O": [[0.384, 3.886, 2.062], [8.128, 3.995, 4.428], [2.25, 4.614, 0.131], [8.022, 6.42, 8.366], [2.71, 1.875, 6.652], [9.553, 0.38, 9.59], [5.383, 8.651, 1.065], [6.011, 4.068, 6.691], [5.387, 1.569, 6.719], [2.536, 0.966, 4.265], [1.146, 2.251, 10.32], [1.428, 0.991, 2.03], [7.929, 1.136, 6.724], [8.225, 7.884, 0.568], [6.393, 9.447, 6.261], [0.576, 4.817, 8.691], [3.135, 7.555, 9.701], [4.677, 9.921, 3.595], [9.363, 1.354, 1.708], [6.994, 6.417, 5.773], [0.478, 2.744, 4.515], [1.487, 5.591, 3.557], [3.088, 3.474, 2.391], [1.114, 10.278, 7.235], [9.069, 2.987, 10.02], [8.767, 9.136, 3.033], [3.285, 4.767, 5.769], [9.209, 8.304, 6.297], [2.736, 8.81, 2.092], [0.081, 8.139, 9.028], [3.956, 4.931, 8.232], [7.087, 1.455, 9.204], [7.014, 0.082, 1.446], [4.081, 1.081, 1.541], [6.464, 7.672, 3.24], [5.137, 2.227, 4.278], [3.534, 10.01, 6.379], [0.949, 8.043, 5.065], [9.278, 6.585, 3.551], [5.211, 7.388, 7.417], [3.677, 2.056, 9.064], [0.181, 2.221, 7.293], [7.449, 1.075, 4.02], [2.113, 10.287, 9.961], [5.569, 5.002, 4.109], [5.759, 6.543, 10.054], [10.474, 9.299, 0.856], [1.156, 6.813, 1.12], [6.51, 2.669, 1.918], [4.825, 10.033, 8.713], [10.23, 10.48, 4.659], [8.679, 3.652, 7.232], [0.171, 5.268, 5.801], [6.901, 5.349, 1.817], [4.729, 3.76, 0.429], [4.068, 7.383, 4.865], [6.867, 4.327, 9.452], [9.46, 5.577, 0.538], [2.05, 7.003, 7.215], [7.474, 9.154, 8.741], [3.993, 6.07, 2.083]], "Sn": [[3.091, 2.554, 0.391], [0.205, 4.086, 0.036], [7.653, 5.947, 10.482], [1.914, 6.198, 5.34], [5.755, 0.968, 2.778], [5.121, 4.295, 2.307], [0.586, 8.358, 7.11], [8.961, 1.843, 8.283], [1.711, 8.482, 0.243], [2.924, 0.386, 8.213], [7.745, 1.828, 0.555], [0.961, 1.176, 5.686], [7.414, 7.916, 7.122], [4.474, 7.911, 2.781], [6.981, 2.52, 5.424], [4.982, 8.298, 9.635], [7.412, 5.843, 3.79], [4.987, 5.728, 5.99]]}}, "run_times": ["r²SCAN response to a field in our DFT code, 4 runs (97 to 103 atoms): 25 to 42 s each on one H100."]}